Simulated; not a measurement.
{"formula": "Fe3RhPt2", "space_group": "P4/mmm", "property": "magnetocrystalline anisotropy and orbital moments", "method": {"name": "r²SCAN with spin–orbit coupling, in the projected form, by second variation, summed by tetrahedra", "program": "dft", "known_error": "On 20 ferromagnetic metals in our tests, given their measured structures and orders, it had the measured easy direction for 16 and the anisotropy constant within a factor of two for 10, but another order can reverse its sign. r²SCAN has no unique form for spins that can tilt. On 60 random magnets with small cells, in the DFT code but with smearing, older PAW data and coarser k-meshes, the spin–orbit part in its multicollinear form, which we trust less, differed from the projected form's by a median of 21%, and had the other sign for 6. In the projected form, second variation came within 10% of self-consistent runs for 56 of the 58 of those that had both."}, "notes": ["With so heavy an element, second variation can be a third off a self-consistent result.", "The anisotropy is for 0 K, and includes the dipolar energy. We haven't tested the orbital moments against measurements.", "The remaining notes are on the crystal's structure and ground state.", "r²SCAN puts the magnetic metals Cr, Fe and Co too low in energy beside many of their compounds, so one that has been made can seem unstable, most of all where that element is among its competing phases.", "r²SCAN can give a metal moments that are too large, or that the real one lacks, and can choose the wrong order."], "values": {"anisotropy_constant_MJ_per_m3": -8.85, "anisotropy_energy_meV_per_magnetic_atom": -1.5, "easy_plane_at_right_angles_to": "c", "direction_is_clear_of_the_k_point_error": true, "orbital_moments_μB": {"spins along c": {"Fe1": 0.06, "Fe2": 0.064}, "spins along a": {"Fe1": 0.06, "Fe2": 0.059}}}, "structure": {"cell": {"a": 2.78, "c": 10.607}, "sites": [["Fe", "1a", 0, 0, 0], ["Fe", "2g", 0, 0, 0.341], ["Rh", "1d", 0.5, 0.5, 0.5], ["Pt", "2h", 0.5, 0.5, 0.1689]], "relaxed_in": "r²SCAN", "starting_structure": "a calculated one from the Alexandria database"}, "ground_state": {"method": "r²SCAN", "program": "dft", "energy_above_hull_meV_per_atom": 31, "magnetic_order": "antiferromagnetic", "kind_of_order_is_decided_in_this_method": false}, "notes_on_the_results": {"notes": ["In the calculated order, spins are opposed in all of the Fe1–Fe1 pairs at 2.78 Å and in all of the Fe2–Fe2 pairs at 2.78 Å. An element's sites are numbered as they come in the structure. The real crystal's pattern can be another.", "Spin–orbit coupling is added to the collinear state by second variation. In r²SCAN the spin moments within atomic spheres are Fe1 ±3.36, Fe2 ±3.31 μB.", "The spins lie in the plane at right angles to c. Along c they cost 1.51 meV per magnetic atom more, so K = −8.85 MJ/m³, to within about 0.13 from the k-points and how they are summed.", "In meV per magnetic atom, the energy along a less that along c is made of −1.56 from spin–orbit coupling in second variation with smearing, +0.01 from removing the smearing and +0.04 from the dipolar fields between the atoms (without a sample's shape). Half the change in each element's spin–orbit energy is Fe −0.08, Rh −0.18, Pt −1.18. That splits what two elements cause together equally between them, and would add up to the first part if second order were exact.", "Orbital moments are means over a site's atoms, projected on orthogonalised (Löwdin) atomic orbitals, in second variation, and positive where parallel to the atom's spin.", "The dipolar part is summed over the spin density of the run without spin–orbit coupling. It leaves out each atom's field on itself, taking an atom to be all the points that lie nearest to it.", "In its projected form, r²SCAN sees the spin density only along the direction that is being tested, so a tilt of the spins away from that direction has no exchange field.", "The finest k-mesh has 2,304 points. The directions' energies are summed on it by tetrahedra, which have no smearing but converge more slowly with the k-mesh. The density, the spin and orbital moments and the elements' shares have a Gaussian smearing of 0.1 eV. The PAW data and the cutoff, of 627 eV, are the defaults of the DFT code.", "The remaining notes are on the crystal's structure and ground state.", "Against the structure on which the magnetic orders were first compared, the lowest one's relaxation shifts atoms by up to 0.05 Å."]}, "run_times": {"this_property": ["r²SCAN single point (12 atoms, 288 k-points, spin-polarised): 26 s on 4 vCPUs (Intel Xeon).", "NumPy and SciPy, dipolar sum over the spin density: 5 s on 4 vCPUs (Intel Xeon).", "r²SCAN single point with force-theorem magnetic anisotropy, continued from the converged state (12 atoms, 288 k-points, 2,304-point k-mesh for the non-self-consistent bands, spin-polarised): 4.7 min on 4 vCPUs (Intel Xeon).", "Together these used 21 vCPU-minutes."]}}